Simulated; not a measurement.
{"formula": "Cu2GaCrO4", "space_group": "P-3m1", "property": "effective masses", "method": {"name": "r²SCAN+U without spin–orbit coupling or phonons, as the bare bands' conductivity masses, averaged over each edge's carriers at 300 K", "program": "The DFT code and BoltzTraP2 26.3.1"}, "notes": ["A carrier's mass is the harmonic mean over directions.", "The distance to the next band is the least at one k-point, among the states within 0.1 eV of the edge.", "The masses are averaged over magnetic domains.", "The moments are held in their order, which a real crystal may have lost at 300 K. Another order, even of nearly the same energy, can halve or double a heavy mass.", "The magnetic cell is 4 times as large as the crystal's primitive cell. That folds the bands, so the next band can be the same one, brought from another wavevector.", "These masses can depend strongly on the U, and with the same U two codes differed by a quarter in one of our tests. Real carriers in such a crystal may hop as small polarons, which are left out.", "The remaining notes are on the crystal's structure and ground state.", "In our tests on oxides, the gap in r²SCAN with a U missed measured ones by 0.5 eV on average, and was about as often too wide as too narrow.", "r²SCAN+U can choose the wrong magnetic order, or give one to a crystal that really has none."], "caution": "Some of these results are doubtful; see the notes after them.", "values": {"electron_mass_mₑ": 0.64, "electron_masses_by_direction_mₑ": {"in the ab plane": 0.64, "along c": 0.62}, "electron_density_of_states_mass_mₑ": 0.62, "effective_density_of_conduction_states_at_300_K_per_cm3": 1.2e+19, "distance_to_the_next_conduction_band_of_its_spin_eV": 0.67, "hole_mass_mₑ": 3.7, "hole_masses_by_direction_mₑ": {"in the ab plane": 2.6, "along c": 20}, "hole_density_of_states_mass_mₑ": 11, "effective_density_of_valence_states_at_300_K_per_cm3": 8.7e+20, "distance_to_the_next_valence_band_of_its_spin_eV": 0.0}, "structure": {"cell": {"a": 2.969, "c": 11.415}, "sites": [["Cu", "2d", "1/3", "2/3", 0.2505], ["Ga", "1a", 0, 0, 0], ["Cr", "1b", 0, 0, 0.5], ["O", "2d", "1/3", "2/3", 0.0883], ["O", "2d", "1/3", "2/3", 0.4112]], "relaxed_in": "r²SCAN+U (U = 1 eV on Cr)", "starting_structure": "a calculated one from the Open Quantum Materials Database"}, "ground_state": {"method": "r²SCAN+U", "program": "dft", "energy_above_hull_meV_per_atom": 0, "magnetic_order": "antiferromagnetic"}, "notes_on_the_results": {"notes": ["The gap of these bands, 1.70 eV, is well under HSE06's, 2.85, but HSE06 can overstate the gaps of such compounds, so either may be the nearer.", "The remaining notes are on the crystal's structure and ground state.", "In its magnetic order, a distortion shifts atoms by up to 0.01 Å, which is averaged out in the structure that is given."], "on_the_method": {"known_error": "We have no test on magnets or on bands as narrow as its holes', whose masses depend strongly on the functional and the U, and whose real carriers often hop as small polarons."}}, "run_times": {"this_property": ["r²SCAN+U single point with band energies, 8 runs (32 atoms, 192 k-points, spin-polarised): from 45 s (bands at 49 k-points) to 2.3 min (bands at 255 k-points) on 16 vCPUs (AMD EPYC), summing to 13 min.", "BoltzTraP2, band interpolation and Boltzmann transport (32 atoms, 14 bands, 822 irreducible k-points): 33 s on 4 vCPUs (AMD EPYC).", "Together these used 3.6 vCPU-hours."]}}